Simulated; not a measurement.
{"formula": "MgPt5Sb", "space_group": "P4/mmm", "property": "Bader charges", "method": {"name": "r²SCAN, with Bader's analysis of the density", "program": "our DFT code", "known_error": "In our tests on over 100 crystals, our DFT code's and VASP's mean charges of an element differed by 0.01 e in the median, and by about 0.3 e at most, in perchlorates, where our DFT code's match a calculation with all the electrons."}, "notes": ["A Bader charge is not an oxidation state: in a salt it's usually smaller, and in an alloy it also counts how the atoms share the space.", "Our own script averages the atoms' charges, and gives any maximum of the density on a bond between two like atoms of a non-metal or metalloid to those atoms.", "Electrons between the atoms, as in an electride, count as an atom's unless the density has a maximum there.", "The values leave out spin–orbit coupling."], "values": {"mean_charges_e": {"Mg": 1.67, "Pt": -0.52, "Sb": 0.93}, "mean_basin_volumes_Å3": {"Mg": 5.0, "Pt": 19.4, "Sb": 16.7}}, "structure": {"cell": {"a": 3.955, "c": 7.584}, "sites": [["Mg", "1a", 0, 0, 0], ["Pt", "1c", 0.5, 0.5, 0], ["Pt", "4i", 0, 0.5, 0.2595], ["Sb", "1d", 0.5, 0.5, 0.5]], "relaxed_in": "r²SCAN", "starting_structure": "a calculated one from the Alexandria database"}, "ground_state": {"method": "r²SCAN", "program": "our DFT code", "energy_above_hull_meV_per_atom": 0, "magnetic_order": "none"}, "run_times": {"this_property": ["Our DFT code, r²SCAN single point with Bader charges (7 atoms, 810 k-points): 19 s on 4 vCPUs (AMD EPYC)."]}}